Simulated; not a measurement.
{"formula": "LaAg2F6", "space_group": "C2/m", "property": "magnetic ordering temperature, exchange couplings and magnons", "method": {"name": "r²SCAN linear response, with a classical Monte Carlo", "program": "The DFT code and UppASD 6.0.2"}, "notes": ["These values belong to the calculated collinear order, which may well not be the real one, and another order would have others.", "The spins are turned slightly, with all the electrons free to relax, and the energy is mapped on E = −Σ J e·e over pairs of unit vectors, so a positive J favours parallel spins.", "The Curie–Weiss temperature is much rougher than an ordering temperature, and can have the wrong sign where couplings compete.", "A coupling's neighbours are the number of such pairs that an atom of its first site has, on average.", "The remaining notes are on the crystal's structure and ground state.", "Without a U, r²SCAN can turn an insulating oxide or halide with moments into a metal.", "r²SCAN can give a metal moments that are too large, or that the real one lacks, and can choose the wrong order."], "caution": "Some of these results are doubtful; see the notes after them.", "structure": {"cell": {"a": 13.498, "b": 4.463, "c": 4.557, "beta": 103.37}, "sites": [["Ag", "4i", 0.2531, 0, 0.6944], ["La", "2a", 0, 0, 0], ["F", "4i", 0.0908, 0, 0.5759], ["F", "4i", 0.1939, 0, 0.1395], ["F", "4i", 0.4155, 0, 0.8415]], "relaxed_in": "r²SCAN", "starting_structure": "a calculated one from the Alexandria database"}, "values": {"curie_temperature_K": 86, "mean_field_temperature_K": 176, "curie_weiss_temperature_K": 176, "model_keeps_the_order": true, "magnon_bandwidth_meV": 371, "spin_wave_stiffness_meV_Å2": 226, "exchange_stiffness_pJ_per_m": 0.68, "mean_spins_with_what_they_induce_μB": {"Ag": 0.5}, "chief_couplings": [{"pair": "Ag–Ag", "distance_Å": 2.84, "neighbours": 2, "J_meV": 18.7}, {"pair": "Ag–Ag", "distance_Å": 3.59, "neighbours": 2, "J_meV": 0.34}, {"pair": "Ag–Ag", "distance_Å": 4.56, "neighbours": 2, "J_meV": 1.3}, {"pair": "Ag–Ag", "distance_Å": 6.6, "neighbours": 1, "J_meV": 2.9}, {"pair": "Ag–Ag", "distance_Å": 6.65, "neighbours": 1, "J_meV": 5.1}, {"pair": "Ag–Ag", "distance_Å": 7.11, "neighbours": 4, "J_meV": -0.36}]}, "ground_state": {"method": "r²SCAN", "program": "dft", "energy_above_hull_meV_per_atom": 88, "magnetic_order": "ferromagnetic"}, "notes_on_the_results": {"notes": ["An oxide or a halide without a gap is often a false metal, whose couplings can be far from the real crystal's.", "In this calculation it is a metal. Divalent silver is like divalent copper, for which KCuF₃ came out over four times too warm, and it has hardly been tested here.", "All of one atom's couplings add up to: Ag +45.5 meV. The model fades them out between 12 and 24 Å, and each sum is of the faded ones, though the chief couplings are given whole.", "In the model this order is stable against every small turn, so no spiral, canting or other order lies lower.", "Moments this small change their size as they turn, which the model leaves out, so the temperatures may be wrong by a factor of two or more.", "The magnons are from linear spin-wave theory without anisotropy. Their stiffness is the geometric mean of three principal values that run from 140 to 350 meV Å². The higher magnons would be broadened by the electrons' spin flips. The model holds these small moments at a fixed size, so its magnons may be far off.", "The response is on a k-mesh of 768 points, with a smearing of 0.1 eV.", "A metal's distant couplings converge slowly. In our test on 142 metals of up to 16 atoms, by the force theorem, a k-mesh 1.5 times as fine, with the couplings faded out by 36 Å, changed the mean-field temperature by a median 1%. It changed those stiffnesses and magnon speeds that we would give as values by a median 3%, and one in ten by over 14%, and it reversed the order's stability against small turns in 9 of the metals."]}, "run_times": {"this_property": ["r²SCAN single point (9 atoms, 120 k-points, spin-polarised, light settings): 15 s on 4 vCPUs (Intel Xeon).", "r²SCAN single point with exchange couplings (9 atoms, 768 k-points, spin-polarised): 12 min on 8 vCPUs (Intel Xeon).", "UppASD, classical Heisenberg Monte Carlo temperature scan with the model's ground state and spin waves (2 spins and 867 couplings per cell, supercells of some thousands of spins): 2.6 min on 2 vCPUs (Intel Xeon).", "Together these used 1.7 vCPU-hours."]}}